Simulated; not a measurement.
{"formula": "Cs4CdCl6", "space_group": "R-3c", "property": "spin–orbit splittings at the band edges", "method": {"name": "r²SCAN with spin–orbit coupling", "program": "dft", "known_error": "In our tests on 11 semiconductors with no atom heavier than tellurium, r²SCAN's split-off energies were typically 5% under the measured ones (in Carrier and Wei, arXiv:cond-mat/0403409), while its gaps are usually too narrow, and its spin splittings have had only one test against measurement (Sakano et al., arXiv:1205.3005)."}, "notes": ["The bands, and so the gap, were made self-consistent with spin–orbit coupling, with no atom moved.", "The crystal has an inversion, which with time reversal keeps every level twofold, so no band's spins are split.", "Coordinates of k are in the reciprocal axes of the conventional cell.", "The remaining notes are on the crystal's structure and ground state.", "The gap of a halide in r²SCAN+rVV10 is typically 25 to 35% too narrow, by our tests."], "structure": {"cell": {"a": 12.767, "c": 16.403}, "sites": [["Cs", "6a", 0, 0, 0.25], ["Cs", "18e", 0.3668, 0, 0.25], ["Cd", "6b", 0, 0, 0], ["Cl", "36f", 0.0217, 0.1807, 0.4061]], "relaxed_in": "r²SCAN+rVV10", "starting_structure": "a calculated one from the Alexandria database"}, "values": {"r²SCAN_gap_without_the_coupling_eV": 4.74, "r²SCAN_gap_with_the_coupling_eV": 4.72, "valence_top_at": "near k = (0, 0, 1)", "conduction_bottom_at": "Γ", "valence_spin_splitting_meV": 0, "valence_spin_splitting_coefficient_α_eV_Å": 0, "conduction_spin_splitting_meV": 0, "conduction_spin_splitting_coefficient_α_eV_Å": 0}, "ground_state": {"method": "r²SCAN+rVV10", "program": "dft", "energy_above_hull_meV_per_atom": 6, "magnetic_order": "none"}, "notes_on_the_results": {"notes": ["Without the coupling, neither edge is a threefold level that lies clear of the other bands, so no split-off energy is given."]}, "run_times": {"this_property": ["r²SCAN single point, 2 runs (22 atoms): 19 s (3×3×3 k-mesh) and 34 s (54 k-points) on 4 vCPUs (Intel Xeon).", "r²SCAN single point with band energies, 2 runs (22 atoms, 3×3×3 k-mesh): 15 s (bands at 21 k-points) and 20 s (bands at 25 k-points) on 16 vCPUs (Intel Xeon).", "r²SCAN+SOC single point with band energies (22 atoms, 3×3×3 k-mesh, with a search for the band edges over many further k-points): 25 s on 16 vCPUs (Intel Xeon).", "Together these used 20 vCPU-minutes."]}}